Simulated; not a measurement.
{"formula": "PuCm6O12", "space_group": "R-3", "property": "magnetic ground state among collinear orders", "method": {"name": "r²SCAN+U (U = 1 eV on Pu)", "program": "dft", "known_error": "Our tests don't give its error for the magnetic order of a compound of Np or Pu, and it can choose the wrong order, or give one to a crystal that really has none."}, "notes": ["The moments are spins alone, and a site's is that within a sphere whose radius is about 0.4 of its atom's shortest bond.", "A label such as O1 counts that element's sites, in the structure's order.", "The values with spin–orbit coupling rest on a further run, with no atom moved and the spins started along c. All the others leave it out. A small change in an actinide's spin doesn't show that the coupling matters little.", "The polarisation is averaged over about 0.1 eV.", "Nearly all the compounds of Cm from which the hull is built are copies of like elements' compounds, so a missing competing phase is likelier than usual.", "The moments on plutonium are the spins alone, without the orbital moment, which opposes the spin and is usually as large or larger. The real moments on plutonium, and their order, may be quite different, or they may vanish."], "caution": "Some of these results are doubtful; see the notes after them.", "values": {"magnetic_order": "ferromagnetic", "kind_of_order_is_decided_in_this_method": false, "net_moment_μB_per_formula_unit": 44.0, "magnetisation_T": 1.78, "site_moments_μB": {"Pu": 2.94, "Cm": 6.24, "O1": -0.04, "O2": -0.04}, "spin_polarisation_at_fermi_level_percent": 100, "whole_band_gap_of_the_insulating_spin_eV": 3.32, "with_spin_orbit": {"sizes_of_spin_moments_μB": {"Pu": 2.78, "Cm": 6.03}, "net_spin_moment_μB_per_formula_unit": 42.81}, "without_it_on_the_same_k_points": {"sizes_of_spin_moments_μB": {"Pu": 2.94, "Cm": 6.24}, "net_spin_moment_μB_per_formula_unit": 44.0}, "list_of_orders": [{"order": "parallel spins", "energy_meV_per_magnetic_atom": 0}, {"order": "spins opposed in all of the Cm–Pu pairs at 3.72 Å, 2/3 of the Cm–Cm pairs at 3.73 Å and none of the Cm–Pu pairs at 4.15 Å", "energy_meV_per_magnetic_atom": 1.6}, {"order": "spins opposed in 1/6 of the Cm–Pu pairs at 3.72 Å, 1/3 of the Cm–Cm pairs at 3.73 Å and 1/6 of the Cm–Pu pairs at 4.15 Å", "energy_meV_per_magnetic_atom": 4.1}, {"order": "Cm opposed to Pu (spins opposed in all of the Cm–Pu pairs at 3.72 Å, none of the Cm–Cm pairs at 3.73 Å and all of the Cm–Pu pairs at 4.15 Å)", "energy_meV_per_magnetic_atom": 12.7}]}, "structure": {"cell": {"a": 10.192, "c": 9.613}, "sites": [["Pu", "3a", 0, 0, 0], ["Cm", "18f", 0.0453, 0.2561, 0.6486], ["O", "18f", 0.0345, 0.2217, 0.3991], ["O", "18f", 0.0392, 0.2011, 0.8904]], "relaxed_in": "r²SCAN+U (U = 1 eV on Pu)", "starting_structure": "a guess, made by putting other elements into another crystal's structure, with its cell estimated from like compounds, by learned potentials and a fit to DFT's volumes"}, "ground_state": {"method": "r²SCAN+U", "program": "dft", "energy_above_hull_meV_per_atom": 0}, "notes_on_the_results": {"notes": ["By their coarse meshes of k-points, the list's energies can be several meV off.", "The magnetic order is undecided, since the lowest states are too close to rank with confidence. One of them has a net moment of 30.0 μB per formula unit, and the values are for another.", "This is the lowest state found from 18 collinear starts. The list's distances and energies, per Pu or Cm atom, are from rougher runs with fewer k-points, on the structure relaxed from parallel spins. With the two compared states relaxed and with the full k-points, the best other state (spins opposed in 1/6 of the Cm–Pu pairs at 3.72 Å, 1/3 of Cm–Cm at 3.73 Å and 1/6 of Cm–Pu at 4.15 Å) lies 0.7 meV per Pu or Cm atom higher. The list leaves out further states, from +5.3 up.", "The electrons with a U may settle in several states, and this is the lowest that a search found in this cell. A run that starts from free atoms' orbitals, with high parallel spins, ends instead in another metallic state. Before DFT's relaxation, which may have begun from a structure that a learned potential had relaxed, that lies 6 meV per atom above the lowest state that a search of the orbitals finds.", "The ground state's Fermi level lies about 0.1 eV below a gap of about 0.9 eV, with 1 hole between them for every 19 atoms. It is a half-metal, with its gap in the minority spin.", "The crystal comes out as a metal with its U, which suits insulators: a U favours moments, and an order of charges or orbitals that would open a gap can be missed."]}}